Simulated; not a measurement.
{"what": "the Ga 2p, Zn 2p and O 1s XPS lines at a defect", "defect": "a vacancy of O", "place": "3.9 Å into the amorphous InGaZnO₄ from interface 2, amorphous InGaZnO₄ over amorphous Al₂O₃", "stack": "amorphous Al₂O₃ on amorphous InGaZnO₄", "series": ["XPS lines: the O vacancy in a stack of amorphous Al₂O₃ on amorphous InGaZnO₄, by its depth at interface 2, amorphous InGaZnO₄ over amorphous Al₂O₃"], "model": "The clean cell has 270 atoms and is 11.0 × 11.0 Å in the plane. It repeats 14 Å of amorphous InGaZnO₄ and 11 Å of amorphous Al₂O₃, with no vacuum. The periodic stack has 14 Å of amorphous InGaZnO₄ and 11 Å of amorphous Al₂O₃, with two abrupt interfaces and no hydrogen. Both glasses were melted and quenched together, with walls to keep their cations from mixing, on the learned potential NEP89, and then annealed on the learned potential PET-MAD, while a restraint kept the layers from polarising along the normal. This one was chosen from 8 that r²SCAN relaxed, by their energies, gaps, built-in fields and odd coordinations. r²SCAN aged it by keeping whichever of 630 local disturbances lowered it, and relaxed its atoms and its period at a fixed area. The disorder of so small a cell leaves a built-in field of about 0.4 V/nm in the amorphous InGaZnO₄, in r²SCAN. It is one model of many possible local structures.", "method": "XPS binding energies by ΔSCF in VASP 6.6.1, with plane waves to 420 eV and PAW potentials, in the screened hybrid HSE06, the meta-GGA r²SCAN and the GGA PBEsol, each self-consistent. A binding energy is the total energy with one core electron taken from one atom, less the ground state's, with the atoms held. The valence electrons relax about the hole. The hole is spherical and has no spin, and the other core electrons are frozen, so there are no multiplets, spin–orbit splittings, satellites or widths. The structures were relaxed beforehand in our DFT code's HSE06. The runs have the one k-point (¼, ¼, ¼). The electron leaves the cell, and the hole's periodic images are removed by this study's own solution of Komsa and Pasquarello's model, with the layers' calculated optical permittivities. That leaves a lone hole at its nearest interface, with the thick layer on each side going on for ever, and with any layer of under 8.5 Å between them as it is. No layer has free carriers. The defect has the lowest form that a search found near its site, from starts that were built by rule or proposed by learned potentials. It's named as it was built, and its bonds show what it became. Only a few of the added and near atoms have a hole. Most near ones were picked for a bond to an added atom or for the largest change of their potential in our DFT code, so they aren't typical. Each charge has the spin that a search for lower electronic states found in our DFT code, and keeps it with the hole. Of the charges that stayed at the defect, those given are up to three that HSE06 has lowest as the Fermi level crosses the upper half of the gap of amorphous InGaZnO₄, with the one at its top, and the neutral one of a bare O vacancy. None under −4 was tried, and those over +4 only for some impurities and added protons. The defect's own images are removed by that model too, with static permittivities, and its cell is lined up with the clean stack at the far atoms. The PAW files are Al_GW, Ga_d, In_d, O and Zn. VASP's warning from BRMIX comes once, as a charged cell's run starts from neutral atoms' densities, and is harmless there. Where mixing didn't settle, a run went on by direct minimisation, and any error from FEXCP is that first try's.", "known_errors": "Against measurements, this study's HSE06 values (r²SCAN's at metals) were off on average by 0.32 eV (28.4%) in 55 shifts of atoms at interfaces or defects (with the right sign in 50 of the 51 of 0.3 eV or more), 0.33 eV (12.1%) in 16 shifts between layers (with the right sign in 16 of the 16 of 0.3 eV or more) and 0.42 eV (42% of a typical shift of 1 eV) in 38 lines counted from another element's or from a metal's Fermi level. Our marks are 25% with nine right signs in ten for each of the first two groups, and 0.5 eV for the third. By those, the first misses. Without GeO₂'s values, whose miss led us to change Ge's PAW file, the first group was 0.29 eV (26.6%) off, and the first misses. 49 more measured values have no calculated one. A measured peak's assignment to a bonding is itself often inferred, and some were measured on another shell, as Ga's and Ge's 3d. Of the shifts in the first two groups, Ga's 6 were 0.39 eV (55%) off, too small; O's 12 were 0.50 eV (32.1%) off. As a test of the frozen core, HSE06's shifts between gas molecules were set against all-electron ΔSCF in PySCF: Ga 2p was, on average over 2 shifts, 0.08 eV (5%) too large; Zn 2p was, on average over 2 shifts, 0.07 eV (5%) too small; O 1s was, on average over 15 shifts, 0.02 eV (1%) off. In r²SCAN, a cell of twice the area moved six shifts in three clean stacks by up to 0.04 eV (4% of a shift of 1 eV), and a 4 × 4 mesh of k-points by up to 0.01. A shift between two layers includes this model's interface dipole. Its error can only be judged from the band offsets, which have the functional's own error too. In our DFT code's HSE06 its barrier for holes from amorphous InGaZnO₄ into amorphous Al₂O₃, as a mean over its interfaces, is 1.21 eV (127%) under one laboratory's measurement, and has the opposite sign, so which side's band edge is the higher is probably wrong here. Over this study's defects the size checks average 0.02, 0.03 and 0.07 eV at charges 0, ±1 and ±2 (about 9, 3 and 6% of the initial-state changes), though far-reaching forms have none. At ±3 and ±4, where few have one, the correction for the defect's images averages 0.4 eV (25%). No higher charge has one, so those are the least sure. ", "notes": ["With the defect in charge +2, 28 bonds beyond the defect's own atoms have formed or broken, so the changes include a rearrangement of the stack; the far atoms' levels scatter by up to 0.18 eV about the model of its charge (18% of a shift of 1 eV), so the correction and line-up that all its values share are less sure.", "With the defect in charge 0, 5 bonds beyond the defect's own atoms have formed or broken, so the changes include a rearrangement of the stack."], "conventions": "A shift is positive where the binding energy is higher, and counts from a layer's mean line in the clean stack: Ga 2p, Zn 2p and O 1s from that of the amorphous InGaZnO₄ and O 1s from that of the amorphous Al₂O₃. A mean line is that of the layer's regular inner atoms, with their mean initial state and the mean screening of up to three of them. A shift's initial-state part is that of the core's Kohn–Sham level in the ground state, and its final-state part is the rest, which comes from how the hole is screened. Where both layers have an element, each atom's shift counts from the layer in which it lies. No shift between the two layers is given, since this model's interface dipole is probably far from a real stack's. Each binding energy is calculated as a difference from the same line in a gas, and put on an absolute scale by the measured Zn 2p₃/₂ at 1029.1 eV in Zn (as given in J. Chem. Phys., 68, 696, 1978) and O 1s at 539.9 eV in H₂O (as given in Huang, J. Chem. Theory Comput., 20, 7990, 2024). A shift uses no measured value. The valence edge of amorphous InGaZnO₄ is its bulk's, at the layer's middle in the clean stack, in each functional's own bands, and a crystal's includes spin–orbit coupling. Its distance from this cell's last filled level is our DFT code's, with r²SCAN's for PBEsol. A measurement from the Fermi level is higher by that level's height over the edge. An IAO charge is an atom's charge in our DFT code's intrinsic atomic orbitals, in HSE06, without the hole. Atoms keep their numbers in the clean stack. A depth counts from the plane that divides two layers, which an interface's own atoms can lie on either side of. Interface 1 is amorphous InGaZnO₄ under amorphous Al₂O₃. Interface 2 is amorphous InGaZnO₄ over amorphous Al₂O₃. Added atoms follow the last. A change is an atom's binding energy with the defect, less its own in the clean stack. Places in Å count from the defect's centre, with z across the layers. In the model of the images the defect is three Gaussian charges of either sign, at that centre and 4 Å above and below it, which add up to its own and are fitted to the far atoms' levels.", "mean_lines_of_the_clean_stack": [{"line": "Ga 2p", "layer": "amorphous InGaZnO₄", "inner_atoms": 11, "of_which_a_hole_counts_in_the_mean": 3, "shift_eV": "the zero", "Ga 2p binding energy from the valence edge of amorphous InGaZnO₄, less that of gaseous GaCl₃ from the vacuum, eV": {"HSE06": -11.14, "r²SCAN": -10.37, "PBEsol": -10.1}, "standard_deviation_of_their_initial_state_shifts_in_PBEsol_eV": 0.19, "slope_of_the_layer's_initial_state_shifts_along_z_in_PBEsol_eV_per_nm": -0.08, "part of the line that is screening by the other layers, in the continuum model, eV": 0.04}, {"line": "Zn 2p", "layer": "amorphous InGaZnO₄", "inner_atoms": 12, "of_which_a_hole_counts_in_the_mean": 3, "shift_eV": "the zero", "Zn 2p₃/₂ binding energy from the valence edge of amorphous InGaZnO₄, eV": {"HSE06": 1019.09, "r²SCAN": 1019.77, "PBEsol": 1019.91}, "standard_deviation_of_their_initial_state_shifts_in_PBEsol_eV": 0.21, "slope_of_the_layer's_initial_state_shifts_along_z_in_PBEsol_eV_per_nm": -0.08, "part of the line that is screening by the other layers, in the continuum model, eV": 0.03}, {"line": "O 1s", "layer": "amorphous InGaZnO₄", "inner_atoms": 45, "of_which_a_hole_counts_in_the_mean": 3, "shift_eV": "the zero", "O 1s binding energy from the valence edge of amorphous InGaZnO₄, eV": {"HSE06": 527.74, "r²SCAN": 528.57, "PBEsol": 528.93}, "standard_deviation_of_their_initial_state_shifts_in_PBEsol_eV": 0.34, "slope_of_the_layer's_initial_state_shifts_along_z_in_PBEsol_eV_per_nm": -0.08, "part of the line that is screening by the other layers, in the continuum model, eV": 0.02}, {"line": "O 1s", "layer": "amorphous Al₂O₃", "inner_atoms": 40, "of_which_a_hole_counts_in_the_mean": 3, "shift_eV": "the zero", "standard_deviation_of_their_initial_state_shifts_in_PBEsol_eV": 0.42, "slope_of_the_layer's_initial_state_shifts_along_z_in_PBEsol_eV_per_nm": 0.22, "part of the line that is screening by the other layers, in the continuum model, eV": -0.05}], "the_same_atoms_in_the_clean_stack": [{"atom": "Ga19", "place": "2.6 Å into the amorphous InGaZnO₄ from interface 2", "bonds_angstrom": {"O96": 1.787, "O65": 1.837, "O131": 1.842, "O238": 1.87}, "iao_charge": 1.0, "Ga 2p shift, eV": {"HSE06": -0.12, "r²SCAN": -0.09, "PBEsol": -0.09}, "parts_of_PBEsol's_shift_eV": {"initial_state": -0.06, "final_state": -0.03}}, {"atom": "Zn58", "place": "4.0 Å into the amorphous InGaZnO₄ from interface 2", "bonds_angstrom": {"O227": 1.945, "O121": 1.991, "O243": 1.996, "O238": 2.051}, "iao_charge": 1.53, "Zn 2p shift, eV": {"HSE06": 0.43, "r²SCAN": 0.44, "PBEsol": 0.39}, "parts_of_PBEsol's_shift_eV": {"initial_state": 0.45, "final_state": -0.06}}, {"atom": "O116", "place": "1.6 Å into the amorphous InGaZnO₄ from interface 2", "bonds_angstrom": {"Ga16": 1.821, "Zn55": 1.985, "In27": 2.138}, "bond_angles_degrees": [115, 118, 126], "iao_charge": -0.95, "O 1s shift, eV": {"HSE06": 0.04, "r²SCAN": 0.05, "PBEsol": 0.05}, "parts_of_PBEsol's_shift_eV": {"initial_state": -0.18, "final_state": 0.23}}, {"atom": "O131", "place": "3.8 Å into the amorphous InGaZnO₄ from interface 2", "bonds_angstrom": {"Ga19": 1.842, "Zn45": 1.895, "In22": 2.175, "Ga17": 2.269}, "iao_charge": -0.95, "O 1s shift, eV": {"HSE06": 0.06, "r²SCAN": 0.06, "PBEsol": 0.08}, "parts_of_PBEsol's_shift_eV": {"initial_state": -0.16, "final_state": 0.24}}], "with_the_defect": [{"charge": "+2", "net_spin_moment_mu_B": 0, "Fermi levels at which our DFT code's HSE06 has it lowest of the charges that stayed at the defect, in eV over the valence edge of amorphous InGaZnO₄ where that layer comes nearest, in a gap of 2.62 eV": [0.0, 2.62], "place": "3.9 Å into the amorphous InGaZnO₄ from interface 2", "new_bonds_angstrom": {"Ga13–O140": 2.03, "Ga16–O88": 1.9, "Ga17–O245": 2.05, "Ga19–O116": 1.87, "In21–O72": 2.38, "In25–O204": 2.42, "In26–O87": 2.5, "In39–O117": 2.18, "Zn43–O129": 2.18, "Zn46–O77": 2.21, "Zn52–O265": 2.21, "Zn57–O247": 2.05, "Zn58–O131": 2.03, "Zn60–O126": 2.05, "O124–Al155": 1.93, "Al187–O249": 1.93}, "broken_bonds_angstrom": {"Ga13–O95": 3.12, "In22–O131": 3.22, "In25–O117": 2.75, "In26–O198": 2.51, "In27–O116": 3.09, "In35–O65": 3.07, "In36–O242": 2.62, "In38–O138": 2.76, "In39–O72": 3.04, "Zn43–O245": 2.81, "Zn46–O136": 2.8, "Zn57–O140": 3.7, "Zn60–O68": 2.68, "Zn60–O129": 3.33, "O88–Al155": 3.27, "O97–Al187": 2.47}, "atoms_with_a_hole": [{"atom": "Ga19", "which": "1.8 Å from the defect's centre", "place": "2.5 Å into the amorphous InGaZnO₄ from interface 2", "bonds_angstrom": {"O96": 1.822, "O131": 1.83, "O65": 1.835, "O116": 1.868}, "iao_charge": 0.99, "Ga 2p shift, eV": {"HSE06": 0.12, "r²SCAN": 0.12, "PBEsol": 0.13}, "parts_of_PBEsol's_shift_eV": {"initial_state": 0.17, "final_state": -0.04}, "change_eV": {"HSE06": 0.23, "r²SCAN": 0.21, "PBEsol": 0.21}, "parts_of_PBEsol's_change_eV": {"initial_state": 0.23, "final_state": -0.02}}, {"atom": "Zn58", "which": "1.9 Å from the defect's centre", "place": "4.1 Å into the amorphous InGaZnO₄ from interface 2", "bonds_angstrom": {"O243": 1.971, "O227": 1.991, "O121": 2.006, "O131": 2.032}, "iao_charge": 1.54, "Zn 2p shift, eV": {"HSE06": 0.78, "r²SCAN": 0.78, "PBEsol": 0.73}, "parts_of_PBEsol's_shift_eV": {"initial_state": 0.81, "final_state": -0.08}, "change_eV": {"HSE06": 0.36, "r²SCAN": 0.34, "PBEsol": 0.34}, "parts_of_PBEsol's_change_eV": {"initial_state": 0.36, "final_state": -0.02}}, {"atom": "O116", "which": "2.1 Å from the defect's centre", "place": "2.2 Å into the amorphous InGaZnO₄ from interface 2", "bonds_angstrom": {"Ga16": 1.83, "Ga19": 1.868, "Zn55": 2.044}, "bond_angles_degrees": [98, 113, 131], "iao_charge": -0.9, "O 1s shift, eV": {"HSE06": 1.19, "r²SCAN": 1.17, "PBEsol": 1.09}, "parts_of_PBEsol's_shift_eV": {"initial_state": 0.83, "final_state": 0.26}, "change_eV": {"HSE06": 1.15, "r²SCAN": 1.11, "PBEsol": 1.04}, "parts_of_PBEsol's_change_eV": {"initial_state": 1.01, "final_state": 0.03}}, {"atom": "O131", "which": "1.8 Å from the defect's centre", "place": "3.8 Å into the amorphous InGaZnO₄ from interface 2", "bonds_angstrom": {"Ga19": 1.83, "Zn45": 1.996, "Zn58": 2.032, "Ga17": 2.119}, "iao_charge": -1.01, "O 1s shift, eV": {"HSE06": 0.63, "r²SCAN": 0.62, "PBEsol": 0.62}, "parts_of_PBEsol's_shift_eV": {"initial_state": 0.44, "final_state": 0.18}, "change_eV": {"HSE06": 0.57, "r²SCAN": 0.56, "PBEsol": 0.55}, "parts_of_PBEsol's_change_eV": {"initial_state": 0.59, "final_state": -0.04}}], "near_atoms_angstrom": {"O95": [-0.45, -0.45, 1.62], "Ga19": [0.8, -0.67, -1.41], "O131": [1.77, 0.06, -0.04], "Zn58": [0.72, 1.79, 0.18], "O116": [-1.04, -0.86, -1.64], "Ga17": [1.33, -0.25, 2.01], "O227": [-1.21, 2.19, 0.42], "Ga16": [-2.37, -1.17, -0.43], "O96": [1.08, 0.54, -2.74], "O243": [1.68, 1.61, 1.9], "In23": [-1.76, 1.09, 2.3], "O65": [1.66, -2.3, -1.44], "O232": [-3.12, 0.14, 0.61], "O126": [-1.93, -2.59, 0.65], "Zn60": [-1.48, -1.91, 2.53], "O64": [2.39, -1.77, 1.91], "Ga4": [-3.04, 1.92, -0.11]}, "PBEsol's initial-state changes of the near atoms' lines, with no hole, eV": {"O95 1s": -0.13, "Ga19 2p": 0.23, "O131 1s": 0.59, "Zn58 2p": 0.36, "O116 1s": 1.01, "Ga17 2p": 0.13, "O227 1s": 0.5, "Ga16 2p": 0.61, "O96 1s": -0.1, "O243 1s": 0.42, "In23 3d": -0.05, "O65 1s": 0.23, "O232 1s": 0.68, "O126 1s": 0.74, "Zn60 2p": 0.21, "O64 1s": 0.7, "Ga4 2p": 0.69}}, {"charge": "0", "net_spin_moment_mu_B": 0, "Fermi levels at which our DFT code's HSE06 has it lowest of the charges that stayed at the defect, in eV over the valence edge of amorphous InGaZnO₄ where that layer comes nearest, in a gap of 2.62 eV": "none", "place": "3.9 Å into the amorphous InGaZnO₄ from interface 2", "new_bonds_angstrom": {"Ga16–O88": 1.9, "Ga19–Zn58": 2.47, "In21–O72": 2.39, "In39–O117": 2.34}, "broken_bonds_angstrom": {"In22–O65": 3.11, "In39–O72": 3.17, "O88–Al155": 2.86}, "atoms_with_a_hole": [{"atom": "Ga19", "which": "1.4 Å from the defect's centre", "place": "2.7 Å into the amorphous InGaZnO₄ from interface 2", "bonds_angstrom": {"O96": 1.878, "O65": 1.89, "O131": 2.095, "Zn58": 2.465}, "iao_charge": 0.4, "Ga 2p shift, eV": {"HSE06": -1.1, "r²SCAN": -1.0, "PBEsol": -0.83}, "parts_of_PBEsol's_shift_eV": {"initial_state": -0.03, "final_state": -0.8}, "change_eV": {"HSE06": -0.99, "r²SCAN": -0.91, "PBEsol": -0.75}, "parts_of_PBEsol's_change_eV": {"initial_state": 0.03, "final_state": -0.78}}, {"atom": "Zn58", "which": "1.8 Å from the defect's centre", "place": "3.9 Å into the amorphous InGaZnO₄ from interface 2", "bonds_angstrom": {"O227": 1.992, "O243": 2.026, "O121": 2.101, "Ga19": 2.465}, "iao_charge": 1.41, "Zn 2p shift, eV": {"HSE06": -0.26, "r²SCAN": -0.16, "PBEsol": -0.07}, "parts_of_PBEsol's_shift_eV": {"initial_state": 0.62, "final_state": -0.69}, "change_eV": {"HSE06": -0.69, "r²SCAN": -0.6, "PBEsol": -0.46}, "parts_of_PBEsol's_change_eV": {"initial_state": 0.16, "final_state": -0.62}}, {"atom": "O116", "which": "2.7 Å from the defect's centre", "place": "1.7 Å into the amorphous InGaZnO₄ from interface 2", "bonds_angstrom": {"Ga16": 1.845, "Zn55": 2.04, "In27": 2.163}, "bond_angles_degrees": [106, 119, 122], "iao_charge": -0.9, "O 1s shift, eV": {"HSE06": 0.09, "r²SCAN": 0.12, "PBEsol": 0.19}, "parts_of_PBEsol's_shift_eV": {"initial_state": 0.23, "final_state": -0.04}, "change_eV": {"HSE06": 0.05, "r²SCAN": 0.07, "PBEsol": 0.13}, "parts_of_PBEsol's_change_eV": {"initial_state": 0.4, "final_state": -0.27}}, {"atom": "O131", "which": "2.4 Å from the defect's centre", "place": "3.9 Å into the amorphous InGaZnO₄ from interface 2", "bonds_angstrom": {"Zn45": 1.929, "Ga17": 1.985, "Ga19": 2.095, "In22": 2.139}, "iao_charge": -0.91, "O 1s shift, eV": {"HSE06": -0.16, "r²SCAN": -0.12, "PBEsol": 0.0}, "parts_of_PBEsol's_shift_eV": {"initial_state": 0.17, "final_state": -0.17}, "change_eV": {"HSE06": -0.22, "r²SCAN": -0.18, "PBEsol": -0.08}, "parts_of_PBEsol's_change_eV": {"initial_state": 0.32, "final_state": -0.4}}], "near_atoms_angstrom": {"Ga19": [0.65, -0.37, -1.22], "Zn58": [0.43, 1.75, 0.02], "Ga17": [1.33, -0.32, 1.63], "O131": [2.31, -0.79, -0.02], "O95": [-0.34, -0.46, 2.52], "O116": [-1.46, -0.44, -2.2], "Ga16": [-2.4, -0.97, -0.71], "O243": [1.63, 1.52, 1.64], "O227": [-1.34, 2.46, 0.61], "O65": [0.79, -2.19, -1.69], "O126": [-1.74, -2.35, 0.28], "O232": [-2.96, 0.29, 0.49], "O96": [1.24, 0.57, -2.74], "In23": [-1.75, 1.22, 2.33], "O121": [1.8, 2.95, -1.03], "O64": [2.33, -1.69, 2.33], "In35": [-0.3, -3.73, -0.46]}, "PBEsol's initial-state changes of the near atoms' lines, with no hole, eV": {"Ga19 2p": 0.03, "Zn58 2p": 0.16, "Ga17 2p": 0.14, "O131 1s": 0.32, "O95 1s": 0.01, "O116 1s": 0.4, "Ga16 2p": 0.0, "O243 1s": 0.0, "O227 1s": -0.07, "O65 1s": -0.32, "O126 1s": -0.01, "O232 1s": -0.05, "O96 1s": -0.35, "In23 3d": -0.22, "O121 1s": -0.14, "O64 1s": 0.03, "In35 3d": -0.09}}], "agreement_of_the_functionals_on_the_changes": {"margin": 0.1, "all methods": {"on_each_atom's_sign": {"agree": 6, "disagree": 0, "too_close_to_tell": 2}, "on_each_pair's_order": {"agree": 27, "disagree": 0, "too_close_to_tell": 1}}, "r²SCAN against HSE06": {"on_each_atom's_sign": {"agree": 7, "disagree": 0, "too_close_to_tell": 1}, "on_each_pair's_order": {"agree": 28, "disagree": 0}, "mean_difference": 0.0175, "mean_absolute_difference_as_percent_of_the_mean_size": 7.5, "mean_absolute_difference_in_changes_between_atoms_as_percent_of_their_mean_size": 7.0}, "PBEsol against HSE06": {"on_each_atom's_sign": {"agree": 6, "disagree": 0, "too_close_to_tell": 2}, "on_each_pair's_order": {"agree": 27, "disagree": 0, "too_close_to_tell": 1}, "mean_difference": 0.065, "mean_absolute_difference_as_percent_of_the_mean_size": 20.2, "mean_absolute_difference_in_changes_between_atoms_as_percent_of_their_mean_size": 18.4}}, "median minutes for one hole on 32 CPUs, with each functional starting from the last one's orbitals": {"PBEsol": 6.5, "r²SCAN": 5.6, "HSE06": 57.9}, "run_times": ["single points of the ground state in VASP, in PBEsol, then r²SCAN, then HSE06, 3 runs (269 to 270 atoms): 5,028 to 6,063 s each on 32 vCPUs (AMD EPYC, Intel Xeon).", "single points with a core hole in VASP, in PBEsol, then r²SCAN, then HSE06, 24 runs (269 to 270 atoms): 3,092 to 5,895 s each on 32 vCPUs (AMD EPYC, Intel Xeon)."]}